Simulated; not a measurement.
{"material": "A free film of tetragonal (P4₂/nmc) Hf0.5Zr0.5O2 with (001) faces, 7 layers of cations thick, at its crystal's own lattice, bare", "series": ["A free film of tetragonal (P4₂/nmc) Hf0.5Zr0.5O2 with (001) faces, at its crystal's own lattice, bare. What changes is the thickness.", "A free film of a compound in the phase tetragonal (P4₂/nmc) with (001) faces, 7 layers of cations thick, at its crystal's own lattice, bare. What changes is the compound.", "A free film of Hf0.5Zr0.5O2 with faces that come from the fluorite cube's {100}, 7 layers of cations thick, at its crystal's own lattice, bare. What changes is the phase and its face."], "method": "Plane-wave PAW DFT in VASP 6.6.1, with static nuclei and a 600 eV cutoff, on a neutral periodic film of Zr7Hf7O28 with 14 Å of vacuum and a dipole correction. It was cut from the crystal's r²SCAN+rVV10 structure (indexed on a cell of 3.580, 3.580 and 5.181 Å at 90.0°, 90.0° and 90.0°), with a face of 5.063 × 5.063 Å at 90.0°. Hf and Zr fill alternate planes, which cross the film. Energies are on a 2×2 k-mesh that is shifted off Γ. Levels are on a 2×2 one with Γ, which can miss a band's edge, and so are HSE06's energies, as differences from r²SCAN+rVV10's. One-shot HSE06 is HSE06's energy and levels on r²SCAN+rVV10's orbitals, without self-consistency. There is no vibrational energy, substrate or electrode. The learned potential PET-MAD, with an electrostatic term of ours, relaxed 149 arrangements of a face on 1 cut between the layers of cations, with the inside held, and then 14 whole films. It also relaxed 3 starts made from the forms that like films take at another thickness or strain, in a smaller cell or in a like compound, or from its own with Hf and Zr exchanged. With steps from PET-MAD, r²SCAN+rVV10 relaxed 1 structure. No larger cell was searched, and no other phase unless this film or a like one fell into it. Every atom was free, with no symmetry. The other functionals' values are single points on that structure and on its crystal's. Quantum ESPRESSO's are from its version 7.5, on PseudoDojo's norm-conserving files at 90 Ry. By our own marks, a film keeps its phase if at most a twentieth of its middle layers' bonds break, as few are new, and as vectors they lie within 0.3 Å of the crystal's on average, and keep 40% of the differences between their lengths. A bond that moves by over 1.2 Å counts as broken.", "known_errors": ["r²SCAN+rVV10's bare surface energies, as means over Wulff shapes, against 17 measured on oxides, nearly all by calorimetry on powders: 28% off on average (our mark is 25%), and 7 are too large in size; the changes between them are 79% off (mark 50%), and 37 of 49 go the right way. This missed our marks. The measurements disagree too: monoclinic ZrO2 has 3.45 J/m² by its heat of solution (Radha et al., 2009), and 1.93 by that of adsorbing water (Drazin and Castro, 2015).", "r²SCAN+rVV10's shifts of the outer atoms, against 18 from diffraction on TiO2, Al2O3, MgO and ZnO: 64% off on average (our mark is 40%), and 12 are too large in size; 16 of 18 have the right sign. This missed our marks.", "The crystals' ionisation energies in HSE06, one-shot or self-consistent, against 9 from photoemission on oxides and GaN: 7% off on average (our mark is 10%), and 3 are too large in size; the changes between them are 71% off (mark 50%), and 24 of 27 go the right way. This missed our marks.", "A search with twice the effort, from another seed, found a lower form, by over 0.02 J/m², in 0 of 40 bare films that keep their phase. The largest gain was 0.00 J/m², or 0% of their mean surface energy.", "The records give the forms so found, but a film with no such start may have missed as much.", "In PBEsol, Quantum ESPRESSO's energies for each area differ from VASP's by 1.1% on average, in 82 of our bare films.", "On average over the 306 of our bare Hf0.5Zr0.5O2 films that had both, one-shot HSE06 differs from self-consistent HSE06 by 0.2% in the energy for each area, +0.05 eV (+0.6%) in the ionisation energy and +0.13 eV (+2.4%) in the gap."], "thickness_at_the_crystal's_density_nm": 1.81, "r²SCAN+rVV10_phase": "Of the 64 bonds that its middle has as cut, it has broken 0, and it has made 0 new. As vectors they lie 0.04 Å from the crystal's, and have 114% of the differences between their lengths. The coordination there is 6.4. So it keeps its phase.", "energies": {"about": "The film's energy over that of its crystal, for the area of its two faces, so it's their mean.", "surface_energy_J_per_m2": {"r²SCAN+rVV10": 1.702, "r²SCAN": 1.426, "PBEsol": 1.393, "LDA": 1.7, "one-shot HSE06": 1.297, "HSE06": 1.298, "PBEsol in Quantum ESPRESSO": 1.39, "spread_as_percent_of_the_main_value": 24}, "the_compound's_usual_phase": "monoclinic (P2₁/c)", "the_film's_energy_over_that_phase's_crystal_meV_per_cation": {"r²SCAN+rVV10": 483.5, "r²SCAN": 439.7, "PBEsol": 425.0, "LDA": 473.0, "one-shot HSE06": 421.9, "HSE06": 420.9}, "its_own_crystal's_part_of_that_meV_per_cation": {"r²SCAN+rVV10": 94.5, "r²SCAN": 113.7, "PBEsol": 106.7, "LDA": 84.5, "one-shot HSE06": 125.5, "HSE06": 124.3}}, "r²SCAN+rVV10_stress": {"about": "The film's stress beyond its crystal's, as the mean of its two faces. It's positive where a face would shrink, and x is along the cell's first axis.", "surface_stress_N_per_m": {"xx": 1.99, "yy": 2.09, "xy": 0.03}}, "levels_eV": {"the_top's_vacuum_over_the_bottom's": {"r²SCAN+rVV10": 0.01, "r²SCAN": 0.01, "PBEsol": 0.01, "LDA": 0.01, "HSE06": 0.01}, "about_the_edges": "Against the vacuum beside each face. The film's own edges are its last filled and first empty levels, wherever in the film they lie. The crystal's edges are those of the bulk, placed by the mean potential at the middle layers' cations, so they leave out surface states and confinement.", "the_film's_own_edges": {"r²SCAN+rVV10": {"top": {"ionisation_energy": 7.61, "electron_affinity": 3.55}, "bottom": {"ionisation_energy": 7.61, "electron_affinity": 3.55}, "gap": 4.06}, "one-shot HSE06": {"top": {"ionisation_energy": 8.39, "electron_affinity": 3.09}, "bottom": {"ionisation_energy": 8.38, "electron_affinity": 3.08}, "gap": 5.3}, "HSE06": {"top": {"ionisation_energy": 8.34, "electron_affinity": 3.16}, "bottom": {"ionisation_energy": 8.34, "electron_affinity": 3.15}, "gap": 5.18}}, "the_crystal's_edges": {"r²SCAN+rVV10": {"top": {"ionisation_energy": 8.25, "electron_affinity": 3.44}, "bottom": {"ionisation_energy": 8.24, "electron_affinity": 3.43}, "gap": 4.81}, "one-shot HSE06": {"top": {"ionisation_energy": 8.96, "electron_affinity": 2.92}, "bottom": {"ionisation_energy": 8.95, "electron_affinity": 2.92}, "gap": 6.03}, "HSE06": {"top": {"ionisation_energy": 8.97, "electron_affinity": 3.03}, "bottom": {"ionisation_energy": 8.96, "electron_affinity": 3.03}, "gap": 5.94}}}, "r²SCAN+rVV10_structure": {"about": "Coordinations are Hoppe's effective ones, with their weighted bond lengths. An anion's charge is Bader's, with its hydrogens'. A face's anions are those down to 1.2 Å under its outer layer of cations.", "space_group_within_0.05_A": "P2", "its_cut_leaves_two_like_faces": true, "the_crystal": {"coordination": 6.7, "bond_A": 2.15, "bader_charge_e": 2.68, "anions": ["8 O on 4 cations at 2.22 Å, -1.34 e"]}, "layers_of_cations_from_the_top": {"coordination": [4.7, 5.8, 6.3, 6.5, 6.3, 5.8, 4.7], "bond_A": [2.049, 2.112, 2.134, 2.139, 2.134, 2.112, 2.049], "bader_charge_e": [2.6, 2.66, 2.67, 2.67, 2.67, 2.66, 2.6]}, "spacings_between_them_A": [2.636, 2.61, 2.599, 2.599, 2.61, 2.637], "their_changes_from_the_crystal's_percent": [1.8, 0.8, 0.3, 0.4, 0.8, 1.8], "each_face's_anions_and_any_foreign_ones_inside": {"top": ["2 O on 2 cations at 2.02 Å, -1.27 e", "2 O on 4 cations at 2.25 Å, -1.33 e"], "bottom": ["2 O on 2 cations at 2.02 Å, -1.27 e", "2 O on 4 cations at 2.25 Å, -1.33 e"]}, "cell_A": [[5.063, 0.0, 0.0], [0.0, 5.063, 0.0], [0.0, 0.0, 31.6]], "fractional_positions": {"O": "0.2416 0.7370 0.7780; 0.7498 0.2464 0.7780; 0.7407 0.7462 0.7188; 0.2506 0.2366 0.7187; 0.2344 0.7329 0.6955; 0.7583 0.2512 0.6955; 0.7472 0.7476 0.6334; 0.2504 0.2410 0.6332; 0.2466 0.7429 0.6141; 0.7524 0.2455 0.6141; 0.7533 0.7427 0.5502; 0.2508 0.2453 0.5501; 0.7538 0.2427 0.5322; 0.2510 0.7452 0.5322; 0.7545 0.7442 0.4678; 0.2518 0.2414 0.4678; 0.7546 0.2443 0.4499; 0.2523 0.7414 0.4498; 0.2522 0.2460 0.3859; 0.7583 0.7440 0.3859; 0.7544 0.2420 0.3668; 0.2578 0.7481 0.3666; 0.2487 0.2491 0.3045; 0.7728 0.7315 0.3045; 0.7568 0.2345 0.2814; 0.2674 0.7432 0.2812; 0.2576 0.2437 0.2220; 0.7659 0.7346 0.2220", "Zr": "0.4957 0.9915 0.7501; 0.4987 0.4946 0.6651; 0.5008 0.9926 0.5824; 0.5021 0.4937 0.5000; 0.5031 0.9931 0.4176; 0.5061 0.4954 0.3349; 0.5120 0.9892 0.2499", "Hf": "0.9959 0.4916 0.7465; 0.9991 0.9947 0.6647; 0.0010 0.4924 0.5821; 0.0021 0.9938 0.5000; 0.0029 0.4928 0.4179; 0.0052 0.9955 0.3354; 0.0117 0.4892 0.2535"}}, "run_times": ["a search of the faces with the learned potential PET-MAD, 2 runs (42 atoms): 206 to 316 s each on 16 vCPUs (Intel Xeon).", "relaxations with the learned potential PET-MAD (42 atoms): 49 s on 8 vCPUs (Intel Xeon).", "a film's PBEsol single point in Quantum ESPRESSO (42 atoms): 581 s on 16 vCPUs (AMD EPYC).", "a crystal's PBEsol single point in Quantum ESPRESSO (12 atoms): 51 s on 8 vCPUs (AMD EPYC)."]}